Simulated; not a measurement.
{"formula": "CdGa4Sb4Se", "space_group": "R3m", "property": "refractive index and optical absorption", "method": {"name": "r²SCAN+rVV10 by independent particles, moved to HSE06's gap, without excitons, local fields, phonons or spin–orbit coupling", "program": "dft", "known_error": "In our tests on 54 crystals with direct gaps over 1.2 eV, it missed the refractive index measured below the gap by 3% on average, while Abbe numbers were about a quarter too high, and absorption near the edge was often only half the measured."}, "notes": ["If p, d or f levels of Sb form a band edge, spin–orbit coupling mixes them, which can shrink the spread between polarisations.", "The remaining notes are on the crystal's structure and ground state.", "The ground state's two gaps alone don't show whether spin–orbit coupling has inverted the bands.", "With spin–orbit coupling a gap in r²SCAN+rVV10 is usually too narrow, unless the bands are inverted, so it needn't be nearer the real one than the gap without."], "caution": "Some of these results are doubtful; see the notes after them.", "structure": {"cell": {"a": 4.312, "c": 53.007}, "sites": [["Cd", "3a", 0, 0, 0], ["Ga", "3a", 0, 0, 0.1981], ["Ga", "3a", 0, 0, 0.3986], ["Ga", "3a", 0, 0, 0.5979], ["Ga", "3a", 0, 0, 0.7982], ["Sb", "3a", 0, 0, 0.1481], ["Sb", "3a", 0, 0, 0.5479], ["Sb", "3a", 0, 0, 0.7481], ["Sb", "3a", 0, 0, 0.9478], ["Se", "3a", 0, 0, 0.3526]], "relaxed_in": "r²SCAN+rVV10", "starting_structure": "a calculated one, made by putting other elements into a structure from the Materials Project or the Crystallography Open Database and relaxing it with the learned potential PET-OMat"}, "values": {"refractive_index_at_long_wavelengths": 3.49, "electronic_permittivity": 12.2, "refractive_index_at_589_nm": 4.42, "refractive_index_at_589_nm_by_polarisation": {"across c": 4.49, "along c": 4.28}, "birefringence_at_long_wavelengths": 0.082, "birefringence_at_589_nm": 0.217, "abbe_number": null, "onset_of_direct_absorption_at_1_per_μm_eV": 0.96, "onset_above_band_gap_eV": 0.16, "onset_of_direct_absorption_at_10_per_μm_eV": 2.02, "direct_absorption_at_589_nm_per_μm": 15, "efficiency_of_an_ideal_solar_cell_0.5_μm_thick_by_direct_absorption_percent": 23.1}, "ground_state": {"method": "r²SCAN+rVV10", "program": "dft", "energy_above_hull_meV_per_atom": 7, "magnetic_order": "none"}, "notes_on_the_results": {"notes": ["Every transition is moved up by 0.34 eV, which makes the least direct gap 0.80 eV, as in HSE06. That is also its band gap.", "The transition across r²SCAN+rVV10's least direct gap, at Γ, is allowed: its Kane energy 2|p|²/m is 8.56 eV, as a mean over polarisations (13 across c and 0.00 along c). That is summed over the 2 transitions within about 0.03 eV of the lowest.", "Some polarisation reaches 1 per μm at 0.86 eV, and at 1.13 eV all of them do, a spread of 0.28 eV. By axis, it is first reached at 0.86 eV across c and 1.13 eV along c.", "Up to 8 eV, the mean ε₂, smoothed, has peaks of 14 at 2.5 eV and 20 at 4.2 eV.", "Light of 589 nm lies above the direct gap, so the index there is the real part of a complex one, which we haven't tested and which can change fast with the wavelength. The mean index doesn't rise from 656 nm to 486, where it is 4.11 and 4.00, so it has no Abbe number.", "Sunlight (AM1.5G) offers 54.6 mA/cm² above the band gap of 0.80 eV, of which a film 500 nm thick on a mirror, with no reflection at its front, absorbs 48.9. With only the radiative loss of a perfect absorber with that gap, a film's efficiency would be 23.1%.", "Spin–orbit coupling, which is left out, narrows the least direct gap by 0.24 eV, and may move the onsets by as much. A solar cell's efficiency could be far from this one.", "The onsets share the error of HSE06's gap. In our tests on 27 semiconductors to which it gave under 1 eV, HSE06 missed the measured gap by 0.2 eV on average.", "The remaining notes are on the crystal's structure and ground state.", "In r²SCAN+rVV10, a gap as narrow as this crystal's is often half the real one, or less."]}, "run_times": {"this_property": ["HSE06 single point with band energies (10 atoms, 64 k-points, bands at 3 k-points): 59 s on 16 vCPUs (AMD EPYC).", "r²SCAN+rVV10 single point with independent-particle optics, 2 runs (10 atoms, 128 k-points): 38 s (1 k-point for the optics, 14 empty bands) and 8.5 min (51 empty bands) on 4 vCPUs (AMD EPYC).", "Together these used 52 vCPU-minutes."]}}